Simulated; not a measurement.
{"material": "amorphous SiO₂/largely crystalline HfO₂ with an oxide layer of 75% Sc and 25% Ag", "family": "dipole layers between amorphous silica and largely crystalline hafnia", "design": {"dopant": "Sc", "codopant": "Ag", "share": 25}, "added_cations_1e14_per_cm2": {"Ag": 1.81, "Sc": 5.44}, "method": "Learned potentials made this structure. NEP89 quenched the two films, and PET-MAD relaxed them, and then, with every mass set to 25 u, melted the middle of the stack at 5000 K, held it at 3200 K for 4.5 ps, cooled it to 1400 K in 9 ps and then to 100 K, and relaxed it. r²SCAN at 500 eV (PAW, Γ point, dipole correction) then relaxed it for up to 12 steps, towards 0.12 eV/Å. Atoms tagged 0 stayed where the potentials put them, and those tagged 2 moved as one body. The undoped stacks' and crystalline oxides' values were calculated beforehand in the DFT code, with the same PAW files. A threshold shift is the vacuum step of a blank, which is the same stack with a layer of HfO₂, less this stack's.", "check_against_measurements": "This method missed its check: for six elements, differences between mean shifts were 0.32 V off, where 0.25 was allowed and predicting no change gives 0.44. That supports a large change's direction, and not its size. The other quantities are unchecked. No measured shift was compared for Ag. Measured with Sc alone, in other stacks: −0.05 V for a whole film of its oxide, with fixed charge taken out (Adachi et al., ECS Transactions 11(4), 157, 2007).", "limits": "There is no silicon channel, gate metal or fixed charge, and the layer was put at the interface by hand. The potentials have no explicit long-range electrostatics. PET-MAD's energies favour large dipoles more than r²SCAN's do, so it probably exaggerates differences between layers. The slab's free faces can set its gap. The melt's height is fixed by an assumed volume for each oxide, which the added thickness mostly repeats.", "note": "This is one small glass. Its step scatters from glass to glass by 0.6 to 1.2 V, depending on the layer, so only the mean of many is a prediction. A state's shares are as the DFT code divides it among the atoms, and another division would give other shares.", "zero_of_the_shifts": "The blank only adds HfO₂ to HfO₂, which should shift nothing, yet its vacuum step lies 0.26 ± 0.05 V from that of the stack with no layer, for an unknown cause. So the zero of these shifts is unsure by about that much, and those from the blank were mostly more negative than the measured ones.", "threshold_shift_of_all_cells_V": {"mean": -0.388, "standard_error": 0.074, "cells": 125, "mean_from_the_stack_with_no_layer": -0.122}, "r2SCAN": {"vacuum_step_hafnia_less_silica_eV": -1.844, "slab_gap_eV": 3.504, "highest_filled_state_shares": {"O": 0.4, "Si": 0.01, "Hf": 0.02, "Sc": 0.01, "Ag": 0.56}, "lowest_empty_state_shares": {"O": 0.28, "Si": 0.0, "Hf": 0.09, "Sc": 0.62, "Ag": 0.01}, "threshold_shift_V": 0.164, "largest_force_left_eV_per_angstrom": 0.084, "dopants": {"Ag": {"effective_coordination_number": 4.94, "oxygen_bond_angstrom": 2.518, "share_of_its_oxygens_on_Si": 0.75, "share_of_its_oxygens_on_Hf": 0.67}, "Sc": {"effective_coordination_number": 4.35, "oxygen_bond_angstrom": 2.054, "share_of_its_oxygens_on_Si": 0.46, "share_of_its_oxygens_on_Hf": 0.67}}, "Si_O_Si_bridges": 40, "oxygens_on_one_Si": 16, "O_O_bonds": 0}, "structure_from_the_learned_potentials": {"cell_angstrom": [10.5, 10.5, 29.0], "elements": "O O Si O O Si O Si Si O O O Si O O O O O O O O O O Si O O O O O Si Si O Si Si O O O O Si O O O O Si Si O Si Si Si O O Si Si O Si O O O Si O O O Si O Si O O Si O O O Si O O Hf O O O Hf O Hf O O O O O O Hf O O Hf O O O O O Hf O Hf O Hf O Hf O Hf Hf O Hf Hf Hf O Hf O O Hf O O Hf O Hf O Hf O O O O O O O O Hf Hf O Hf O O O O Hf O Hf O O O O Sc Sc O O O O Sc Ag Ag Sc Sc O O O Sc O O", "tags": "101110010000011110111100011001100101111000100010100000101101001000011010121221211211122112111121122211222212222121212122112212211112111222211212111111111111111111", "positions_angstrom": [[7.814, 5.387, 14.245], [4.267, 9.809, 8.894], [4.44, 1.492, 10.98], [9.096, 1.872, 15.152], [0.395, 0.864, 10.374], [1.011, 0.326, 6.847], [6.202, 9.382, 6.974], [9.606, 0.653, 11.39], [4.406, 6.244, 7.315], [1.91, 1.123, 5.745], [3.037, 5.492, 7.706], [6.726, 3.792, 5.286], [10.164, 8.204, 6.734], [1.244, 6.508, 9.885], [10.061, 0.586, 12.954], [2.281, 9.586, 13.304], [1.062, 1.052, 15.17], [7.624, 4.59, 7.704], [1.81, 9.269, 10.684], [5.635, 5.09, 12.581], [4.32, 2.927, 11.717], [3.03, 1.178, 10.208], [8.337, 10.475, 7.964], [10.288, 6.881, 9.275], [7.386, 8.302, 9.013], [1.798, 3.931, 9.404], [8.87, 9.814, 10.851], [5.408, 3.419, 7.568], [9.9, 5.67, 8.27], [2.322, 8.496, 12.064], [6.278, 4.849, 14.078], [10.489, 1.35, 7.552], [3.357, 1.663, 6.272], [1.79, 5.111, 10.491], [8.288, 2.269, 6.632], [0.776, 4.675, 11.675], [3.332, 5.27, 11.032], [3.242, 4.654, 13.533], [8.092, 8.408, 10.516], [9.252, 4.658, 5.782], [2.946, 2.609, 7.553], [0.332, 9.541, 6.121], [5.253, 5.505, 15.214], [2.288, 4.052, 7.881], [7.985, 3.82, 6.314], [8.599, 2.178, 9.268], [7.347, 2.311, 10.304], [4.647, 9.438, 7.353], [1.813, 0.13, 9.77], [0.233, 6.815, 6.099], [1.908, 10.267, 8.071], [6.268, 4.406, 8.557], [8.918, 1.454, 7.87], [4.84, 5.424, 5.95], [1.894, 2.434, 14.932], [10.433, 8.205, 8.348], [3.846, 8.082, 11.738], [6.705, 3.813, 10.018], [7.622, 9.087, 7.627], [9.215, 7.207, 10.461], [4.16, 0.255, 6.5], [5.475, 5.844, 8.524], [10.055, 0.653, 14.595], [4.175, 7.852, 7.106], [10.364, 5.351, 6.737], [8.543, 8.26, 6.574], [1.026, 4.237, 6.88], [4.169, 4.486, 12.192], [6.8, 8.337, 11.439], [4.233, 2.712, 5.356], [5.953, 1.436, 10.227], [5.255, 3.833, 5.971], [0.709, 9.492, 17.686], [6.736, 0.708, 23.654], [8.883, 2.504, 17.072], [6.739, 4.207, 23.664], [1.485, 0.705, 23.654], [2.982, 0.454, 19.312], [2.781, 9.448, 23.285], [8.351, 0.65, 17.571], [10.015, 6.054, 19.145], [9.506, 2.455, 21.895], [0.159, 0.656, 20.06], [0.185, 2.306, 17.748], [2.629, 3.339, 19.215], [9.178, 7.707, 23.706], [6.784, 5.954, 21.702], [4.8, 7.356, 16.103], [7.651, 4.22, 16.734], [6.781, 9.457, 21.697], [3.57, 6.244, 19.588], [5.587, 0.695, 19.88], [5.169, 8.649, 17.727], [2.837, 6.722, 16.152], [6.785, 2.464, 21.7], [6.991, 7.077, 16.566], [1.496, 5.336, 16.689], [1.533, 5.951, 21.702], [2.783, 2.451, 23.288], [6.737, 7.708, 23.655], [1.313, 9.481, 19.507], [10.446, 4.225, 20.05], [8.033, 9.454, 23.28], [4.253, 9.45, 21.895], [0.119, 0.705, 22.18], [8.034, 2.453, 23.284], [2.357, 3.58, 16.124], [8.033, 5.954, 23.287], [2.782, 5.949, 23.29], [0.118, 7.704, 22.181], [3.926, 7.701, 23.712], [6.562, 4.288, 18.51], [3.931, 4.2, 23.714], [5.178, 4.017, 20.035], [5.367, 7.702, 22.184], [0.118, 7.782, 20.016], [4.256, 5.952, 21.901], [0.878, 2.531, 19.536], [1.485, 7.701, 23.657], [0.122, 4.205, 22.185], [5.31, 7.621, 20.088], [6.772, 7.552, 18.56], [9.178, 0.702, 23.706], [9.504, 9.455, 21.889], [9.472, 7.272, 17.441], [3.926, 0.696, 23.708], [1.536, 2.461, 21.701], [2.892, 8.12, 19.507], [1.739, 5.88, 18.623], [7.848, 9.127, 18.922], [8.683, 5.875, 16.098], [5.372, 4.204, 22.188], [0.215, 5.841, 15.108], [4.242, 2.275, 19.32], [7.706, 2.7, 18.894], [4.258, 2.454, 21.901], [1.531, 9.452, 21.698], [9.181, 4.202, 23.708], [5.367, 0.702, 22.182], [5.072, 2.905, 17.595], [1.347, 5.352, 13.41], [1.488, 4.204, 23.663], [3.43, 1.857, 14.667], [9.506, 5.954, 21.898], [10.056, 4.856, 17.372], [4.448, 9.448, 19.421], [5.098, 9.049, 10.682], [1.523, 7.205, 12.661], [4.957, 5.917, 18.167], [4.641, 8.862, 14.913], [4.673, 0.242, 12.015], [7.63, 0.623, 19.436], [8.982, 3.444, 13.352], [1.509, 8.704, 15.421], [3.934, 10.379, 13.882], [9.335, 9.333, 17.2], [7.85, 5.82, 19.072], [9.661, 9.736, 15.26], [6.054, 3.274, 14.445], [4.521, 3.435, 15.625], [0.968, 3.344, 13.99], [8.345, 1.852, 11.572]]}, "structure_after_r2SCAN": {"cell_angstrom": [10.5, 10.5, 29.0], "elements": "O O Si O O Si O Si Si O O O Si O O O O O O O O O O Si O O O O O Si Si O Si Si O O O O Si O O O O Si Si O Si Si Si O O Si Si O Si O O O Si O O O Si O Si O O Si O O O Si O O Hf O O O Hf O Hf O O O O O O Hf O O Hf O O O O O Hf O Hf O Hf O Hf O Hf Hf O Hf Hf Hf O Hf O O Hf O O Hf O Hf O Hf O O O O O O O O Hf Hf O Hf O O O O Hf O Hf O O O O Sc Sc O O O O Sc Ag Ag Sc Sc O O O Sc O O", "tags": "101110010000011110111100011001100101111000100010100000101101001000011010121221211211122112111121122211222212222121212122112212211112111222211212111111111111111111", "positions_angstrom": [[7.815, 5.257, 14.046], [4.267, 9.809, 8.894], [4.43, 1.422, 10.883], [9.021, 1.749, 15.008], [0.351, 0.822, 10.313], [1.011, 0.326, 6.847], [6.202, 9.382, 6.974], [9.564, 0.611, 11.32], [4.406, 6.244, 7.315], [1.91, 1.123, 5.745], [3.037, 5.492, 7.706], [6.726, 3.792, 5.286], [10.164, 8.204, 6.734], [1.246, 6.504, 9.868], [10.069, 0.52, 12.855], [2.248, 9.549, 13.209], [1.002, 0.943, 15.066], [7.624, 4.59, 7.704], [1.759, 9.215, 10.626], [5.613, 5.044, 12.416], [4.308, 2.864, 11.599], [2.982, 1.138, 10.186], [8.337, 10.475, 7.964], [10.288, 6.881, 9.275], [7.386, 8.302, 9.013], [1.76, 3.908, 9.387], [8.824, 9.775, 10.809], [5.408, 3.419, 7.568], [9.9, 5.67, 8.27], [2.3, 8.448, 11.984], [6.285, 4.733, 13.88], [10.489, 1.35, 7.552], [3.357, 1.663, 6.272], [1.736, 5.088, 10.464], [8.288, 2.269, 6.632], [0.708, 4.671, 11.645], [3.266, 5.226, 11.026], [3.27, 4.49, 13.486], [8.077, 8.356, 10.519], [9.252, 4.658, 5.782], [2.946, 2.609, 7.553], [0.332, 9.541, 6.121], [5.282, 5.368, 15.036], [2.288, 4.052, 7.881], [7.985, 3.82, 6.314], [8.599, 2.178, 9.268], [7.326, 2.287, 10.275], [4.647, 9.438, 7.353], [1.774, 0.096, 9.748], [0.233, 6.815, 6.099], [1.908, 10.267, 8.071], [6.268, 4.406, 8.557], [8.918, 1.454, 7.87], [4.84, 5.424, 5.95], [1.853, 2.302, 14.813], [10.433, 8.205, 8.348], [3.827, 8.045, 11.672], [6.697, 3.795, 10.01], [7.622, 9.087, 7.627], [9.212, 7.175, 10.459], [4.16, 0.255, 6.5], [5.475, 5.844, 8.524], [10.006, 0.545, 14.478], [4.175, 7.852, 7.106], [10.364, 5.351, 6.737], [8.543, 8.26, 6.574], [1.026, 4.237, 6.88], [4.151, 4.396, 12.104], [6.794, 8.251, 11.445], [4.233, 2.712, 5.356], [5.945, 1.404, 10.135], [5.255, 3.833, 5.971], [0.663, 9.266, 17.468], [6.705, 0.466, 23.423], [8.841, 2.378, 16.906], [6.708, 3.965, 23.433], [1.454, 0.464, 23.424], [2.939, 0.222, 19.084], [2.749, 9.206, 23.055], [8.375, 0.5, 17.426], [9.943, 5.83, 18.966], [9.475, 2.214, 21.664], [0.111, 0.415, 19.831], [0.157, 2.155, 17.532], [2.602, 3.101, 18.992], [9.146, 7.466, 23.476], [6.753, 5.712, 21.472], [4.756, 7.184, 15.902], [7.589, 4.073, 16.524], [6.75, 9.216, 21.466], [3.559, 6.01, 19.38], [5.546, 0.479, 19.664], [5.116, 8.441, 17.534], [2.808, 6.462, 15.911], [6.754, 2.222, 21.47], [6.962, 6.947, 16.359], [1.447, 5.138, 16.538], [1.502, 5.71, 21.472], [2.752, 2.21, 23.057], [6.706, 7.467, 23.425], [1.289, 9.245, 19.276], [10.414, 3.976, 19.826], [8.001, 9.212, 23.05], [4.222, 9.208, 21.664], [0.088, 0.464, 21.95], [8.002, 2.212, 23.054], [2.34, 3.402, 16.021], [8.002, 5.713, 23.057], [2.75, 5.708, 23.059], [0.087, 7.463, 21.951], [3.895, 7.46, 23.482], [6.492, 4.116, 18.272], [3.9, 3.958, 23.484], [5.112, 3.828, 19.81], [5.336, 7.46, 21.954], [0.076, 7.561, 19.804], [4.224, 5.71, 21.671], [0.857, 2.29, 19.316], [1.454, 7.46, 23.427], [0.091, 3.963, 21.954], [5.276, 7.377, 19.866], [6.755, 7.374, 18.343], [9.146, 0.46, 23.475], [9.473, 9.214, 21.658], [9.394, 7.093, 17.303], [3.894, 0.455, 23.477], [1.504, 2.22, 21.47], [2.861, 7.886, 19.297], [1.704, 5.671, 18.442], [7.777, 8.972, 18.721], [8.65, 5.728, 15.902], [5.341, 3.962, 21.958], [0.166, 5.754, 14.973], [4.22, 2.067, 19.071], [7.628, 2.533, 18.692], [4.227, 2.212, 21.67], [1.5, 9.211, 21.468], [9.15, 3.961, 23.478], [5.336, 0.46, 21.952], [5.028, 2.738, 17.357], [1.385, 5.296, 13.351], [1.457, 3.962, 23.432], [3.379, 1.728, 14.497], [9.474, 5.713, 21.668], [9.981, 4.664, 17.186], [4.408, 9.229, 19.226], [5.118, 8.967, 10.624], [1.538, 7.15, 12.619], [4.898, 5.714, 17.92], [4.6, 8.714, 14.755], [4.686, 0.169, 11.906], [7.606, 0.461, 19.251], [9.085, 3.398, 13.236], [1.434, 8.531, 15.225], [3.934, 10.274, 13.759], [9.27, 9.161, 17.006], [7.791, 5.625, 18.875], [9.59, 9.616, 15.091], [6.018, 3.155, 14.192], [4.48, 3.335, 15.378], [0.947, 3.27, 13.905], [8.297, 1.788, 11.542]]}, "run_times": ["melt and quench of 2 cells with the learned potential PET-MAD, 64 runs (162 atoms): 1,986 to 4,595 s each on 4 vCPUs (AMD EPYC, Intel Xeon).", "r²SCAN relaxation, 125 runs (162 atoms): 136 to 668 s each on 16 vCPUs (AMD EPYC, Intel Xeon).", "HSE06 single point, 4 runs (162 atoms): 524 to 683 s each on 16 vCPUs (AMD EPYC)."]}